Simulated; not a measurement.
{"material": "amorphous Si₈₁Al₁₉ oxide", "nominal_atomic_percent": {"Al": 6.54, "O": 65.58, "Si": 27.88}, "how_its_cells_were_made": "The learned potential PET-MAD-S 1.6 cooled 6 melts of about 99 atoms (starting temperature 3800 to 4400 K) at 83 to 97 K/ps, with its pressure corrected to DFT's, to 45% of their starting temperature, and then to 300 K in a few ps. VASP, in r²SCAN+rVV10 without spin, then relaxed each glass's atoms and volume at 0 K. Springs kept the hot anions from pairing. So fast a quench leaves more disorder than a real glass has, and the composition may really crystallise or unmix.", "cell": "Number 4 of 6. One cell's values scatter about the glass's.", "atoms_in_the_cell": {"Al": 6, "O": 65, "Si": 28}, "structure": {"method": "A learned potential's quench, last relaxed in r²SCAN+rVV10 by our DFT code.", "cubic_cell_side_angstrom": 11.343, "positions_angstrom": {"Al": [[6.12, 3.29, 0.87], [9.24, 11.1, 0.85], [10.48, 11.25, 7.09], [8.8, 8.64, 0.01], [0.87, 0.89, 0.68], [6.1, 6.34, 6.5]], "O": [[3.47, 9.27, 1.46], [3.74, 2.6, 3.44], [1.91, 10.62, 9.28], [3.28, 6.64, 0.93], [8.36, 0.7, 1.93], [9.4, 3.02, 2.74], [4.04, 1.67, 9.32], [2.0, 1.52, 7.85], [10.62, 0.71, 3.14], [1.25, 8.48, 5.33], [8.62, 0.81, 9.39], [5.88, 2.08, 11.05], [3.93, 5.29, 3.1], [6.97, 1.51, 6.64], [4.38, 1.78, 6.72], [1.07, 8.04, 1.23], [4.16, 9.41, 8.51], [6.64, 6.12, 4.87], [5.97, 8.01, 7.02], [1.51, 4.14, 3.2], [7.11, 5.5, 7.66], [11.16, 10.71, 5.64], [6.16, 0.11, 9.34], [10.4, 0.85, 0.0], [2.65, 8.4, 10.45], [9.98, 4.78, 0.76], [0.88, 2.07, 4.72], [4.64, 5.42, 6.4], [1.79, 8.4, 7.96], [1.4, 1.65, 2.12], [9.56, 1.33, 6.82], [11.12, 0.83, 8.79], [7.84, 9.61, 8.63], [6.04, 9.59, 1.8], [8.38, 1.22, 4.47], [2.18, 6.27, 6.6], [9.85, 3.04, 10.0], [9.23, 6.03, 4.87], [8.92, 7.37, 7.78], [5.52, 7.04, 2.18], [8.72, 5.42, 9.76], [3.65, 8.58, 6.11], [9.93, 9.45, 1.16], [8.09, 10.34, 11.07], [9.73, 8.29, 10.01], [5.52, 1.0, 4.55], [4.55, 11.07, 11.25], [4.45, 0.3, 2.36], [2.58, 4.1, 5.27], [0.87, 10.58, 1.09], [11.16, 4.4, 5.36], [7.55, 7.72, 0.67], [10.26, 9.76, 7.88], [8.61, 3.5, 5.62], [7.74, 7.86, 3.26], [5.17, 4.73, 0.84], [1.63, 10.97, 3.95], [6.1, 2.5, 2.41], [7.9, 3.76, 0.53], [11.25, 9.21, 3.31], [3.08, 3.85, 7.81], [8.07, 5.33, 2.69], [1.51, 1.54, 10.56], [5.39, 10.62, 6.53], [9.73, 5.02, 7.38]], "Si": [[0.66, 9.82, 4.62], [9.15, 4.28, 10.78], [8.37, 1.91, 5.94], [6.71, 8.09, 1.99], [1.43, 0.79, 9.16], [8.56, 5.84, 8.16], [2.66, 9.2, 9.07], [5.12, 0.92, 10.29], [2.62, 8.1, 0.69], [5.01, 1.59, 3.16], [3.11, 4.04, 3.57], [0.17, 9.3, 1.73], [3.17, 4.98, 6.64], [9.25, 8.74, 8.54], [7.9, 6.38, 3.97], [4.87, 9.15, 7.04], [7.62, 10.89, 9.56], [4.51, 5.91, 1.69], [10.0, 1.44, 9.85], [9.62, 4.75, 5.8], [0.99, 3.65, 4.66], [3.45, 2.26, 7.93], [9.15, 1.43, 3.1], [0.87, 0.99, 3.48], [4.65, 10.38, 1.39], [5.57, 0.84, 6.14], [2.22, 7.91, 6.48], [8.88, 4.26, 1.87]]}}, "density": {"method": "The volume that VASP's r²SCAN+rVV10 gave after the learned potential's quench.", "known_error": "It was 4% from the measured density (root mean square) in 45 oxide glasses and dense films.", "g_per_cm3": 2.26}, "thermal_conductivity": {"method": "Calculated by the harmonic theory of Allen and Feldman, in r²SCAN+rVV10 without spin, by our plane-wave PAW DFT code. That relaxed the cell's atoms again at its volume, to 0.003 eV/Å, and found its force constants by perturbation theory, at 500 eV and Γ. They were interpolated to 4×4×4 wavevectors, with the long-ranged forces of the Born charges. A mode's diffusivity sums its couplings to the others by the heat flux, and we gave that sum's delta function a Gaussian's standard deviation of 1.5 meV, which is four spacings of the lower half of the modes. The modes have Bose–Einstein statistics, and the structure is frozen at every temperature. Anharmonicity, the long free paths of sound waves, any electrons' heat and a film's interfaces are left out.", "known_error": "It usually reads low, and it failed its check on films. For about 55 bulk oxide glasses at room temperature, it gave a median 0.8 of the measured value, and 0.65 to 1.1 for eight in ten. About a quarter of those were measured as diffusivities, which we multiplied by our own heat capacities. For 19 oxide and nitride films the median was 0.8 too, but that range was 0.5 to 1.6, and it predicted the changes between one laboratory's films no better than assuming none. In–Zn and In–Ga–Zn oxides read 0.45 to 0.75, and no oxide of Hf or Zr could be checked. Other temperatures are nearly unchecked, and the cold values can be much lower still, as Si₃N₄'s was at 100 K.", "at_300_k_w_per_m_k": 0.951, "along_x_y_and_z_at_300_k_w_per_m_k": [0.77, 1.06, 1.02], "by_temperature_w_per_m_k": {"100 K": 0.469, "150 K": 0.654, "200 K": 0.784, "250 K": 0.879, "300 K": 0.951, "400 K": 1.05, "500 K": 1.11, "600 K": 1.15}}, "dielectric_response": {"method": "Perturbation theory in r²SCAN+rVV10 by our DFT code, on a shifted 2×2×2 mesh, with the ions' part from the harmonic modes at Γ. One soft mode can dominate that part in a cell.", "known_error": "These weren't themselves checked against measurements. In 356 oxide cells both constants were a median 2% above those of a method in VASP, whose static constant erred by about 25% against measured oxides. That one was 1.6 to 1.8 times too high for five of nine films with much La or Zr, and only 0.4 to 0.6 of the four highest measured constants, those of Nb₂O₅, SrTa₂O₆, LaLuO₃ and a bismuth borate.", "electronic_dielectric_constant": 2.19, "static_dielectric_constant": 4.12, "mean_born_charges_e": {"Al": 2.6, "O": -1.61, "Si": 3.18}}, "run_times": ["r²SCAN+rVV10 relaxation, perturbation theory with a field and Allen–Feldman sums in our DFT code (99 atoms): 434 s on 16 vCPUs (AMD EPYC)."]}